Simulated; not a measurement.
{"formula": "CoSb3", "space_group": "Im-3", "property": "sound speeds, the Debye temperature, and rough estimates of the thermal conductivity", "method": {"name": "Christoffel's equation for sound, starting from the crystal as relaxed in BEEF-vdW", "program": "VASP 6.6.1", "run_in": "BEEF-vdW", "by_quantity": ["Debye temperature, longitudinal speed of sound, transverse speed of sound: BEEF-vdW, from the elastic constants"], "in_general": "The elastic constants, from strained cells in the ground state's own method, give the speeds and the Debye temperature. Cahill's model gives the conductivity of a glass, and Slack's formula a rough one for the crystal, with no scattering calculated and the anharmonicity guessed from Poisson's ratio. In our test on 51 measured crystals, with r²SCAN's elastic constants, Slack's was typically off by a factor of 2.6, either way. The ground state's own program gives the stresses. Our own scripts fit the elastic constants to them, and apply the published formulas."}, "values": {"longitudinal_sound_speed_of_a_polycrystal_in_km/s": 4.53, "shear_sound_speed_of_a_polycrystal_in_km/s": 2.74, "Debye_mean_of_the_sound_speeds_in_km/s": 3.01, "highest_sound_speed_in_any_direction_in_km/s": 4.8, "lowest_sound_speed_in_any_direction_in_km/s": 2.54, "acoustic_impedance_of_a_polycrystal_in_MRayl": 33.0, "Debye_temperature_from_the_elastic_constants_in_K": 310, "least_lattice_thermal_conductivity_at_300_K_by_Cahill's_model_in_W/(m_K)": 0.62, "lattice_thermal_conductivity_at_300_K_by_Slack's_formula_in_W/(m_K)": null}, "structure": {"cell": {"a": 9.185}, "sites": [["Co", "8c", 0.25, 0.25, 0.25], ["Sb", "24g", 0, 0.1587, 0.334]], "relaxed_in": "BEEF-vdW", "starting_structure": "a measured one from the Crystallography Open Database"}, "notes_on_the_results": {"notes": ["Sound, from the elastic constants by VASP's BEEF-vdW: in a polycrystal 4.53 km/s lengthwise and 2.74 in shear, from a bulk modulus of 76.8 GPa, a shear modulus of 54.4 GPa and a density of 7.27 g/cm³. Its acoustic impedance is 33.0 MRayl.", "The three waves' speeds in km/s are 4.80, 2.54 and 2.54 along a. Over all directions they range from 2.54 to 4.80.", "Debye temperature: 310 K, from a mean speed of 3.01 km/s, which is over the single crystal's directions and weights the slowest waves most.", "Cahill's model gives 0.62 W/(m K) at 300 K for the conductivity that its lattice would have as a glass, which is roughly the least that it could have.", "In BEEF-vdW it is a metal, whose electrons carry and scatter heat, so Slack's estimate is left out."]}, "run_times": {"this_calculation": ["The learned potential PET-OMat, finite-difference Hessian to precondition DFT's relaxation, 2 runs (16 atoms): 9 to 11 s each on 4 vCPUs (Intel Xeon).", "VASP, BEEF-vdW relaxation in a fixed cell for the elastic constants, 2 runs (16 atoms, 8×8×8 k-mesh, 3 steps): 65 to 86 min each on 32 vCPUs (AMD EPYC).", "Together these used 81 vCPU-hours."]}}